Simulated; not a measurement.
{"formula": "La4YMg", "space_group": "P4/mmm", "property": "plasma frequency and Fermi velocity", "method": {"name": "r²SCAN", "program": "The DFT code and BoltzTraP2 26.3.1", "known_error": "In our tests on 28 metals, its plasma frequencies missed the measured ones by 13% in the median and were mostly too high, most of all in the magnets Fe and FeSn, at 1.7 and 2.6 times the measured."}, "notes": ["BoltzTraP2 interpolated the bands from 637 irreducible k-points. The sums over the Fermi surface are at 300 K, without spin–orbit coupling. The plasma frequency is Drude's, unscreened. All electrons are taken to have one mean free path λ, which isn't calculated. Correlations that make electrons heavier are left out.", "These are the figures of the magnetic order that is given, and can change much with that order.", "The remaining notes are on the crystal's structure and ground state.", "r²SCAN can give a metal moments that are too large, or that the real one lacks, and can choose the wrong order."], "values": {"plasma_frequency_eV": 3.19, "rms_fermi_velocity_1e5_m_per_s": 4.01, "resistivity_times_mean_free_path_1e-16_ohm_m2": 20.2, "lowest_plasma_frequency_eV": 2.46, "highest_plasma_frequency_eV": 3.5, "resistivity_times_mean_free_path_along_best_axis_1e-16_ohm_m2": 16.9, "resistivity_times_mean_free_path_along_worst_axis_1e-16_ohm_m2": 33.2, "spin_polarisation_of_current_percent": 22}, "structure": {"cell": {"a": 3.804, "c": 14.633}, "sites": [["La", "2g", 0, 0, 0.3509], ["La", "2h", 0.5, 0.5, 0.1765], ["Y", "1a", 0, 0, 0], ["Mg", "1d", 0.5, 0.5, 0.5]], "relaxed_in": "r²SCAN", "starting_structure": "a calculated one from the Alexandria database"}, "ground_state": {"method": "r²SCAN", "program": "dft", "energy_above_hull_meV_per_atom": 25, "magnetic_order": "ferromagnetic"}, "notes_on_the_results": {"notes": ["The plasma frequency is 3.50 eV in the ab plane and 2.46 along c, with a root mean square of 3.19.", "The resistivity times λ is 16.9 × 10⁻¹⁶ Ω m² in the ab plane and 33.2 along c, with a harmonic mean of 20.2.", "The mean plasma frequency is 2.49 eV for the majority spin and 1.99 eV for the minority spin, which add in squares. In these sums the two spins have 0.51 and 0.34 states per eV and atom, with root-mean-square velocities of 4.04 and 3.95 × 10⁵ m/s. With one relaxation time, the current's spin polarisation is 22%, in favour of the majority spin."]}, "run_times": {"this_property": ["r²SCAN single point with band energies, 7 runs (6 atoms, 648 k-points, spin-polarised): from 21 s (bands at 45 k-points) to 38 s (bands at 320 k-points) on 16 vCPUs (AMD EPYC), summing to 3.6 min.", "BoltzTraP2, band interpolation and Boltzmann transport, 4 runs (6 atoms): from 5 s (13 bands, 45 irreducible k-points) to 11 s (14 bands, 637 irreducible k-points) on 4 vCPUs (AMD EPYC), summing to 28 s.", "Together these used 59 vCPU-minutes."]}}